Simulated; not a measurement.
{"formula": "K2CeI6", "space_group": "R-3", "property": "spin–orbit splittings at the band edges", "method": {"name": "r²SCAN with spin–orbit coupling", "program": "dft", "known_error": "In our tests on 11 semiconductors with no atom heavier than tellurium, r²SCAN's split-off energies were typically 5% under the measured ones (in Carrier and Wei, arXiv:cond-mat/0403409), while its gaps are usually too narrow, and its spin splittings have had only one test against measurement (Sakano et al., arXiv:1205.3005)."}, "notes": ["The bands, and so the gap, were made self-consistent with spin–orbit coupling, with no atom moved.", "The crystal has an inversion, which with time reversal keeps every level twofold, so no band's spins are split.", "Coordinates of k are in the reciprocal axes of the conventional cell.", "The remaining notes are on the crystal's structure and ground state.", "r²SCAN leaves the 4f electron of trivalent Ce at the Fermi level, which can make an insulator a metal. A partly filled 4f shell has several states in r²SCAN, and a calculation can end in one that is up to 0.1 eV per atom above the lowest.", "The gap of a halide in r²SCAN+rVV10 is typically 25 to 35% too narrow, by our tests.", "With spin–orbit coupling a gap in r²SCAN+rVV10 is usually too narrow, so it needn't be nearer the real one than the gap without."], "caution": "The crystal's structure or ground state is in some doubt; see the notes after the results.", "values": {"r²SCAN_gap_without_the_coupling_eV": 1.11, "r²SCAN_gap_with_the_coupling_eV": 0.94, "valence_top_at": "Γ", "conduction_bottom_at": "zone-boundary point k = (0, 0, 1.5)", "valence_spin_splitting_meV": 0, "valence_spin_splitting_coefficient_α_eV_Å": 0, "conduction_spin_splitting_meV": 0, "conduction_spin_splitting_coefficient_α_eV_Å": 0}, "structure": {"cell": {"a": 8.306, "c": 19.791}, "sites": [["K", "6c", 0, 0, 0.2847], ["Ce", "3a", 0, 0, 0], ["I", "18f", 0.0768, 0.3305, 0.0865]], "relaxed_in": "r²SCAN+rVV10", "starting_structure": "a calculated one, made by putting other elements into a structure from the Materials Project or the Crystallography Open Database and relaxing it with the learned potential PET-OMat"}, "ground_state": {"method": "r²SCAN+rVV10", "program": "dft", "energy_above_hull_meV_per_atom": 44, "magnetic_order": "none"}, "notes_on_the_results": {"notes": ["Without the coupling, neither edge is a threefold level that lies clear of the other bands, so no split-off energy is given.", "The remaining notes are on the crystal's structure and ground state.", "The crystal's relaxation moved far from the starting structure.", "Another structure of this formula, one from Alexandria in space group P2_1/c, lies 23 meV per atom below the crystal.", "Its Ce comes out tetravalent, with no moment, which is doubtful in a compound without N, O, F or Cl: in our tests Ce was trivalent in all 30 such compounds that had a gap and a measured structure, though most of their formulas ask for that. So the real crystal, if it exists, may have moments on Ce, and then a narrower gap or none, whatever the method's usual error."]}, "run_times": {"this_property": ["r²SCAN single point, 2 runs (9 atoms): 10 s (3×3×3 k-mesh) and 18 s (98 k-points) on 4 vCPUs (AMD EPYC).", "r²SCAN single point with band energies, 3 runs (9 atoms, 3×3×3 k-mesh): from 11 s (bands at 4 k-points) to 22 s (bands at 43 k-points) on 4 vCPUs (AMD EPYC), summing to 50 s.", "r²SCAN+SOC single point with band energies (9 atoms, 3×3×3 k-mesh, with a search for the band edges over many further k-points): 9 s on 16 vCPUs (AMD EPYC).", "Together these used 7.6 vCPU-minutes."]}}